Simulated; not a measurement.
{"formula": "FeZr3F15", "space_group": "R-3c", "property": "electric field gradients and quadrupole couplings", "method": {"name": "r²SCAN+U (U = 2.5 eV on Fe)", "program": "dft", "known_error": "In our tests on 74 crystals, none a known magnet or with a U, 83 quadrupole couplings lay typically 10% from the measured ones, but small ones can be far off, and in four salts with nearly degenerate d orbitals Fe's Mössbauer splittings were mostly 1.6 to 3 times too large."}, "notes": ["The gradients are for atoms at rest. Vzz is the tensor's principal value of largest size. A coupling is the size of eQVzz/h, for the isotope's tabulated quadrupole moment Q (Stone, IAEA, INDC(NDS)-0833, 2021). A site's number counts its element's sites in the structure's order.", "The gradients are those of the magnetic state, whose order, uneven filling of the orbitals or slight distortion can give a site a gradient or an asymmetry that the structure's symmetry forbids. Where it makes a site's atoms differ, the largest is given. An NQR line leaves out the hyperfine field of that order, which would split it.", "The remaining notes are on the crystal's structure and ground state.", "In our tests on five chlorides and bromides, the gap in r²SCAN with a U was up to 1.5 eV too narrow. We have tested no fluoride, whose gap may be several eV too narrow.", "r²SCAN+U can choose the wrong magnetic order, or give one to a crystal that really has none."], "caution": "The crystal's structure or ground state is in some doubt; see the notes after the results.", "values": {"sites": {"Fe": {"Vzz_1e21_V_per_m2": 0.63, "asymmetry": 0.0}, "Zr": {"Vzz_1e21_V_per_m2": -3.38, "asymmetry": 0.16, "Vzz_axis": "at 59° to its shortest bond (to F)", "isotope": "91Zr", "quadrupole_coupling_size_MHz": 14.4, "highest_NQR_line_MHz": 4.3}, "F1": {"Vzz_1e21_V_per_m2": 11.4, "asymmetry": 0.16}, "F2": {"Vzz_1e21_V_per_m2": 9.22, "asymmetry": 0.07}, "F3": {"Vzz_1e21_V_per_m2": 11.4, "asymmetry": 0.1}}}, "structure": {"cell": {"a": 11.95, "c": 11.059}, "sites": [["Fe", "6a", 0, 0, 0.25], ["Zr", "18e", 0.432, 0, 0.25], ["F", "18e", 0.7077, 0, 0.25], ["F", "36f", 0.0579, 0.4808, 0.6227], ["F", "36f", 0.0734, 0.155, 0.1486]], "relaxed_in": "r²SCAN+U (U = 2.5 eV on Fe)", "starting_structure": "a guess, made by putting other elements into another crystal's structure, and relaxing or resizing it with learned potentials"}, "ground_state": {"method": "r²SCAN+U", "program": "dft", "energy_above_hull_meV_per_atom": 5, "magnetic_order": "ferromagnetic", "kind_of_order_is_decided_in_this_method": false}, "notes_on_the_results": {"notes": ["The remaining notes are on the crystal's structure and ground state.", "The magnetic order is undecided, since the lowest states are too close to rank with confidence."]}, "run_times": {"this_property": ["r²SCAN+U single point with electric field gradients (38 atoms, 100 k-points, spin-polarised): 44 s on 16 vCPUs (AMD EPYC)."]}}